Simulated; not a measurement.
{"material": "amorphous SiO₂/largely crystalline HfO₂ with an oxide layer of 50% B and 50% Y", "family": "dipole layers between amorphous silica and largely crystalline hafnia", "design": {"dopant": "B", "codopant": "Y", "share": 50}, "added_cations_1e14_per_cm2": {"B": 3.63, "Y": 3.63}, "method": "Learned potentials made this structure. NEP89 quenched the two films, and PET-MAD relaxed them, and then, with every mass set to 25 u, melted the middle of the stack at 5000 K, held it at 3200 K for 4.5 ps, cooled it to 1400 K in 9 ps and then to 100 K, and relaxed it. r²SCAN at 500 eV (PAW, Γ point, dipole correction) then relaxed it for up to 12 steps, towards 0.12 eV/Å. Atoms tagged 0 stayed where the potentials put them, and those tagged 2 moved as one body. The undoped stacks' and crystalline oxides' values were calculated beforehand in the DFT code, with the same PAW files. A threshold shift is the vacuum step of a blank, which is the same stack with a layer of HfO₂, less this stack's.", "check_against_measurements": "This method missed its check: for six elements, differences between mean shifts were 0.32 V off, where 0.25 was allowed and predicting no change gives 0.44. That supports a large change's direction, and not its size. The other quantities are unchecked. No measured shift was compared for B. Measured with Y alone, in other stacks: −0.14 V for 0.1 nm of its oxide, and −0.22 V for 0.7 nm (Zheng et al., IEEE Transactions on Electron Devices, 2022).", "limits": "There is no silicon channel, gate metal or fixed charge, and the layer was put at the interface by hand. The potentials have no explicit long-range electrostatics. PET-MAD's energies favour large dipoles more than r²SCAN's do, so it probably exaggerates differences between layers. The slab's free faces can set its gap. The melt's height is fixed by an assumed volume for each oxide, which the added thickness mostly repeats.", "note": "This is one small glass. Its step scatters from glass to glass by 0.6 to 1.2 V, depending on the layer, so only the mean of many is a prediction. A state's shares are as the DFT code divides it among the atoms, and another division would give other shares.", "zero_of_the_shifts": "The blank only adds HfO₂ to HfO₂, which should shift nothing, yet its vacuum step lies 0.26 ± 0.05 V from that of the stack with no layer, for an unknown cause. So the zero of these shifts is unsure by about that much, and those from the blank were mostly more negative than the measured ones. This layer's mean shift is negative from the blank and positive from the stack with no layer, so the calculation doesn't show which way it moves a threshold.", "threshold_shift_of_all_cells_V": {"mean": -0.194, "standard_error": 0.08, "cells": 128, "mean_from_the_stack_with_no_layer": 0.071}, "r2SCAN": {"vacuum_step_hafnia_less_silica_eV": -1.08, "slab_gap_eV": 4.244, "highest_filled_state_shares": {"O": 0.95, "Si": 0.0, "Hf": 0.04, "B": 0.0, "Y": 0.0}, "lowest_empty_state_shares": {"O": 0.38, "Si": 0.0, "Hf": 0.6, "B": 0.0, "Y": 0.01}, "threshold_shift_V": -0.465, "largest_force_left_eV_per_angstrom": 0.087, "dopants": {"B": {"effective_coordination_number": 2.9, "oxygen_bond_angstrom": 1.37, "share_of_its_oxygens_on_Si": 0.18, "share_of_its_oxygens_on_Hf": 0.82}, "Y": {"effective_coordination_number": 5.59, "oxygen_bond_angstrom": 2.313, "share_of_its_oxygens_on_Si": 0.44, "share_of_its_oxygens_on_Hf": 0.75}}, "Si_O_Si_bridges": 42, "oxygens_on_one_Si": 12, "O_O_bonds": 0}, "structure_from_the_learned_potentials": {"cell_angstrom": [10.5, 10.5, 29.0], "elements": "O Si Si Si O O O Si O O O O O O O Si O O Si Si O O Si O O Si O O Si O Si O Si O Si O O O Si O O O O O Si Si O O O Si O O O O Si O O Si O O O O O Si O Si O Si Si Si O O O O O Hf O Hf O O Hf Hf Hf Hf Hf O O O Hf O O O O Hf O Hf O O O O O O O O O O O O O Hf O Hf Hf O Hf Hf O O O O Hf Hf O O O Hf O O Hf O Hf Hf Hf O O O Hf O O O O Hf O O B Y Y B O O O O O O Y B B O Y O O O O O", "tags": "11101010011010101100010010001110100001111110111101101010100001010011101011112111111121212122222122121222122212212221111121112221112222112212212111111111111111111111", "positions_angstrom": [[2.884, 8.791, 12.264], [6.037, 9.182, 10.372], [1.771, 7.507, 12.003], [6.634, 8.382, 7.457], [7.24, 3.443, 14.587], [3.826, 2.789, 8.771], [7.186, 8.846, 11.477], [9.465, 2.589, 8.224], [0.504, 2.255, 7.76], [5.801, 0.205, 16.448], [1.019, 7.328, 10.604], [0.215, 10.23, 7.718], [4.842, 8.13, 10.667], [9.564, 5.928, 6.037], [5.586, 0.236, 10.653], [0.152, 10.073, 6.082], [0.791, 2.296, 12.103], [6.46, 2.74, 10.186], [8.408, 1.641, 5.788], [4.251, 2.934, 7.232], [5.741, 6.997, 7.458], [3.529, 8.917, 14.969], [5.97, 5.375, 7.379], [7.142, 5.053, 6.316], [6.782, 5.182, 11.443], [5.689, 0.572, 6.05], [8.088, 7.968, 6.913], [10.138, 7.206, 8.347], [0.666, 2.474, 10.509], [2.294, 3.473, 13.883], [6.031, 4.307, 10.282], [8.391, 1.663, 7.422], [3.328, 3.367, 10.214], [6.766, 9.087, 8.899], [2.854, 0.858, 6.095], [1.548, 0.157, 5.423], [4.211, 0.313, 5.38], [1.225, 1.025, 9.93], [10.031, 7.319, 9.956], [8.718, 3.867, 12.37], [4.441, 4.518, 10.532], [8.391, 6.31, 13.255], [1.718, 3.672, 10.066], [4.683, 4.481, 6.932], [8.366, 5.42, 11.926], [4.189, 7.65, 12.096], [5.233, 7.32, 13.229], [9.677, 2.654, 9.86], [3.076, 2.492, 6.17], [7.946, 2.749, 13.297], [9.204, 6.092, 10.683], [6.43, 4.784, 8.815], [9.456, 8.802, 10.267], [9.149, 4.119, 7.828], [6.11, 0.361, 18.037], [2.651, 0.53, 7.705], [3.03, 6.459, 11.988], [9.586, 7.378, 6.814], [9.504, 0.503, 5.389], [8.792, 3.213, 5.389], [6.974, 1.133, 5.199], [3.373, 2.437, 11.553], [6.045, 9.573, 6.544], [6.691, 1.385, 11.014], [5.433, 1.809, 7.086], [8.686, 4.574, 6.334], [8.116, 0.64, 10.673], [8.557, 9.682, 11.256], [2.299, 2.29, 12.802], [1.196, 0.878, 8.339], [6.724, 1.921, 12.551], [10.424, 8.464, 5.917], [8.411, 2.56, 20.172], [9.524, 1.676, 16.234], [0.229, 9.17, 18.373], [10.335, 7.284, 19.282], [10.207, 1.228, 21.986], [3.346, 3.719, 19.694], [4.949, 7.685, 20.124], [0.413, 5.387, 19.466], [2.792, 4.159, 15.663], [8.24, 5.385, 17.425], [10.135, 3.614, 19.617], [6.748, 8.574, 19.683], [6.707, 5.007, 23.374], [3.342, 7.675, 18.095], [4.958, 8.959, 23.739], [1.617, 7.758, 20.168], [4.958, 7.591, 22.269], [9.634, 3.754, 17.415], [3.202, 3.757, 21.789], [6.706, 6.475, 21.98], [10.21, 3.756, 21.792], [10.206, 5.006, 23.377], [3.205, 1.228, 21.983], [10.234, 10.291, 16.567], [4.954, 3.71, 23.739], [1.459, 8.956, 23.74], [5.045, 4.972, 19.834], [10.206, 6.476, 21.984], [4.81, 2.477, 20.121], [1.459, 3.709, 23.751], [1.456, 0.899, 23.801], [8.456, 0.902, 23.8], [10.469, 0.93, 18.457], [8.453, 6.154, 23.798], [6.714, 3.755, 21.791], [4.958, 0.9, 23.793], [1.014, 8.56, 15.804], [4.957, 2.341, 22.268], [6.714, 9.004, 21.785], [1.952, 9.658, 14.106], [1.456, 7.591, 22.266], [1.456, 6.152, 23.798], [8.457, 7.593, 22.266], [2.837, 7.558, 16.155], [9.703, 6.768, 17.408], [1.912, 5.932, 15.533], [1.508, 2.866, 20.033], [1.97, 10.466, 19.443], [10.207, 10.253, 23.372], [3.212, 8.956, 19.689], [6.686, 7.209, 18.151], [9.012, 1.599, 13.626], [3.208, 6.476, 21.984], [6.709, 10.256, 23.37], [10.209, 9.005, 21.785], [8.53, 7.754, 20.131], [6.66, 3.539, 19.594], [8.209, 4.942, 19.354], [1.456, 2.344, 22.275], [8.459, 2.345, 22.273], [3.206, 10.252, 23.37], [8.462, 3.71, 23.75], [3.374, 4.675, 17.853], [0.087, 0.057, 14.428], [3.206, 5.005, 23.375], [6.71, 1.227, 21.981], [4.871, 6.81, 16.169], [4.958, 6.153, 23.801], [8.46, 8.959, 23.742], [4.874, 6.144, 18.194], [3.206, 9.004, 21.784], [6.333, 4.463, 17.546], [10.224, 2.692, 16.71], [5.733, 2.594, 16.096], [6.158, 5.682, 14.308], [9.616, 0.401, 13.55], [8.746, 9.067, 15.782], [6.422, 1.941, 18.199], [1.756, 0.434, 16.321], [2.622, 0.893, 13.505], [7.406, 9.849, 18.255], [3.406, 2.214, 16.429], [9.784, 7.307, 14.99], [2.137, 1.702, 16.454], [0.728, 10.409, 18.892], [0.835, 7.829, 13.272], [6.7, 8.506, 16.289], [5.084, 10.072, 19.071], [1.165, 2.795, 16.556], [7.658, 6.457, 15.731], [4.68, 4.244, 15.117], [9.315, 9.908, 12.649]]}, "structure_after_r2SCAN": {"cell_angstrom": [10.5, 10.5, 29.0], "elements": "O Si Si Si O O O Si O O O O O O O Si O O Si Si O O Si O O Si O O Si O Si O Si O Si O O O Si O O O O O Si Si O O O Si O O O O Si O O Si O O O O O Si O Si O Si Si Si O O O O O Hf O Hf O O Hf Hf Hf Hf Hf O O O Hf O O O O Hf O Hf O O O O O O O O O O O O O Hf O Hf Hf O Hf Hf O O O O Hf Hf O O O Hf O O Hf O Hf Hf Hf O O O Hf O O O O Hf O O B Y Y B O O O O O O Y B B O Y O O O O O", "tags": "11101010011010101100010010001110100001111110111101101010100001010011101011112111111121212122222122121222122212212221111121112221112222112212212111111111111111111111", "positions_angstrom": [[2.983, 8.698, 12.212], [6.074, 9.152, 10.386], [1.847, 7.443, 11.953], [6.634, 8.382, 7.457], [7.415, 3.404, 14.558], [3.826, 2.789, 8.771], [7.245, 8.838, 11.476], [9.465, 2.589, 8.224], [0.504, 2.255, 7.76], [6.077, 0.081, 16.418], [1.071, 7.284, 10.563], [0.215, 10.23, 7.718], [4.926, 8.046, 10.645], [9.564, 5.928, 6.037], [5.607, 0.197, 10.696], [0.152, 10.073, 6.082], [0.843, 2.348, 12.092], [6.43, 2.717, 10.216], [8.408, 1.641, 5.788], [4.251, 2.934, 7.232], [5.741, 6.997, 7.458], [3.734, 8.884, 14.869], [5.97, 5.375, 7.379], [7.142, 5.053, 6.316], [6.831, 5.145, 11.428], [5.689, 0.572, 6.05], [8.088, 7.968, 6.913], [10.138, 7.206, 8.347], [0.685, 2.497, 10.5], [2.416, 3.374, 13.921], [6.04, 4.295, 10.278], [8.391, 1.663, 7.422], [3.338, 3.401, 10.195], [6.766, 9.087, 8.899], [2.854, 0.858, 6.095], [1.548, 0.157, 5.423], [4.211, 0.313, 5.38], [1.233, 1.038, 9.929], [10.068, 7.301, 9.951], [8.79, 3.806, 12.284], [4.454, 4.552, 10.493], [8.489, 6.237, 13.218], [1.728, 3.698, 10.041], [4.683, 4.481, 6.932], [8.423, 5.369, 11.882], [4.269, 7.531, 12.059], [5.31, 7.16, 13.18], [9.689, 2.657, 9.856], [3.076, 2.492, 6.17], [8.083, 2.694, 13.263], [9.238, 6.066, 10.641], [6.43, 4.784, 8.815], [9.517, 8.788, 10.27], [9.149, 4.119, 7.828], [6.42, 0.24, 17.999], [2.651, 0.53, 7.705], [3.082, 6.371, 11.934], [9.586, 7.378, 6.814], [9.504, 0.503, 5.389], [8.792, 3.213, 5.389], [6.974, 1.133, 5.199], [3.417, 2.473, 11.525], [6.045, 9.573, 6.544], [6.722, 1.352, 11.01], [5.433, 1.809, 7.086], [8.686, 4.574, 6.334], [8.136, 0.616, 10.599], [8.607, 9.685, 11.23], [2.356, 2.264, 12.766], [1.196, 0.878, 8.339], [6.854, 1.845, 12.556], [10.424, 8.464, 5.917], [8.739, 2.41, 20.098], [9.774, 1.548, 16.242], [0.501, 9.06, 18.356], [10.667, 7.136, 19.225], [10.549, 1.046, 21.916], [3.676, 3.557, 19.635], [5.276, 7.532, 20.047], [0.714, 5.222, 19.366], [3.002, 4.074, 15.674], [8.5, 5.303, 17.396], [10.474, 3.434, 19.546], [7.085, 8.425, 19.618], [7.049, 4.825, 23.304], [3.644, 7.585, 18.02], [5.301, 8.777, 23.669], [1.96, 7.591, 20.096], [5.301, 7.409, 22.198], [9.879, 3.666, 17.328], [3.545, 3.575, 21.718], [7.049, 6.293, 21.91], [10.553, 3.574, 21.721], [10.549, 4.824, 23.307], [3.547, 1.046, 21.913], [10.486, 10.168, 16.554], [5.296, 3.528, 23.669], [1.802, 8.774, 23.67], [5.345, 4.836, 19.781], [10.548, 6.294, 21.914], [5.139, 2.324, 20.054], [1.801, 3.527, 23.681], [1.798, 0.717, 23.731], [8.799, 0.72, 23.73], [10.782, 0.833, 18.447], [8.796, 5.972, 23.728], [7.056, 3.573, 21.721], [5.3, 0.718, 23.723], [1.256, 8.47, 15.773], [5.3, 2.159, 22.197], [7.057, 8.822, 21.715], [2.109, 9.591, 14.061], [1.799, 7.409, 22.196], [1.798, 5.97, 23.728], [8.8, 7.411, 22.196], [3.134, 7.508, 16.082], [10.003, 6.647, 17.36], [2.218, 5.878, 15.489], [1.844, 2.709, 19.982], [2.278, 10.316, 19.405], [10.549, 10.071, 23.301], [3.532, 8.824, 19.636], [7.0, 7.064, 18.095], [9.175, 1.587, 13.652], [3.551, 6.294, 21.914], [7.052, 10.074, 23.3], [10.551, 8.823, 21.714], [8.854, 7.589, 20.062], [6.993, 3.407, 19.537], [8.503, 4.805, 19.315], [1.798, 2.162, 22.205], [8.801, 2.163, 22.203], [3.548, 10.07, 23.3], [8.804, 3.528, 23.68], [3.661, 4.575, 17.807], [0.22, -0.045, 14.379], [3.548, 4.823, 23.305], [7.053, 1.045, 21.91], [5.17, 6.746, 16.113], [5.301, 5.971, 23.731], [8.803, 8.777, 23.671], [5.158, 6.033, 18.165], [3.548, 8.822, 21.713], [6.608, 4.347, 17.495], [10.465, 2.587, 16.668], [5.964, 2.503, 16.073], [6.334, 5.612, 14.329], [9.74, 0.366, 13.543], [8.998, 8.954, 15.758], [6.74, 1.817, 18.145], [1.979, 0.347, 16.203], [2.668, 0.814, 13.35], [7.725, 9.737, 18.207], [3.648, 2.101, 16.426], [10.01, 7.189, 14.972], [2.375, 1.604, 16.409], [1.027, 10.292, 18.87], [0.932, 7.748, 13.234], [6.974, 8.416, 16.244], [5.409, 9.932, 19.027], [1.408, 2.691, 16.554], [7.93, 6.352, 15.704], [4.872, 4.139, 15.108], [9.365, 9.931, 12.613]]}, "run_times": ["melt and quench of 2 cells with the learned potential PET-MAD, 64 runs (164 atoms): 2,114 to 5,485 s each on 4 vCPUs (AMD EPYC, Intel Xeon).", "r²SCAN relaxation, 128 runs (164 atoms): 118 to 1,173 s each on 16 vCPUs (AMD EPYC, Intel Xeon).", "HSE06 single point, 4 runs (164 atoms): 602 to 1,145 s each on 16 vCPUs (Intel Xeon)."]}